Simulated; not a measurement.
{"series": "Guests put into the same voids of amorphous Hf₄₁Si₁₁N₄₈, in which only the guest changes", "guest": "Ge", "host": "amorphous Hf₄₁Si₁₁N₄₈", "what": "One extra Ge atom, put in turn into each cell's roomiest void and the roomiest that lies 4.5 Å or more from that, and the lowest way that was found out of the place in which it comes to rest. That can be the site of a host atom, which it has pushed away. These are single hops, often uphill or with neighbours moving too, and not a path across the film.", "method": "Plane-wave PAW DFT in our DFT code, in neutral cells at the host's own lattice, with a Gaussian smearing of 0.1 eV and no vibrational terms. r²SCAN relaxed the atoms to about 0.025 eV/Å, and ran climbing-image elastic bands to 0.06, at the one k-point (¼, ¼, ¼) and without the program's default test that a top has only one unstable direction. Its energies are single points with a search for lower electronic states, on a shifted 2×2×2 mesh, with a smooth cutoff centred on 510 eV, and are extrapolated to no smearing. PBEsol and RPBE have the same structures, scaled to the host's volume in that functional, with no relaxation or search of their own, so a very low barrier can come out negative. They start from r²SCAN's state, or for a foreign guest from V to Ni afresh, with a moment on it.", "search": "The learned potential PET-MAD-S 1.6 let the guest fall, up to six times, to any lower state that it found within 2 Å or behind a barrier under 0.3 eV. It then pulled it in up to 16 directions until it rested in a well 2 Å or more away, and relaxed up to six of those paths. r²SCAN ran up to four of the lowest. From r²SCAN's start, another learned potential then made bands to up to 32 points around the guest, and r²SCAN ran up to three of the lowest. Where r²SCAN met a lower start, both searches proposed again from there, for up to six rounds in all. r²SCAN's lowest band from the last start that moves the guest 1.8 Å or more is given, with any that ends in a well preferred. In 1 of the voids a like guest's result pointed to a much lower path or site, so its path, or its whole structure with this guest in its place, was tried too, with more rounds from any lower start. ", "definitions": "The solution energy is the cell's with the guest, less the host's and that of an atom of the guest's element. Where the host relaxed to a lower state once the guest was taken out, that state is the reference (host_settled_by_eV). The barrier is the path's top over its start, and the top over the element is the sum of those two. Any settling of the glass along the path counts in its top and end. An element's reference is its crystal, relaxed in each functional: diamond-type Ge. A rate is (kT/h) exp(−barrier/kT), with that prefactor assumed, for a guest that is already at the start. It ignores the hop back, and so is no rate of diffusion. Neighbours lie within 0.45 Å of the sum of the two covalent radii. Charges and volumes are Bader's, and are null where the program warned of unstable basins at or beside the guest, and for Be, whose charges proved erratic. Moments are Hirshfeld's, and in a host that is otherwise no magnet a small one on the cell alone may be an artefact. atoms_near lists those within 3.6 Å of the guest, by their x, y and z from it in Å. band is at the one k-point, and gives each image's distance of the guest from its start in Å, and its energy in eV. Of the other bands, an unfinished one was usually stopped as too high, so its top is no saddle, and one to no well ends under 0.05 eV below its top. band's_warnings are the program's own codes. estimated_change_at_a_relaxed_volume_eV comes from the pressures and the bulk modulus, and isn't included in any value.", "lab_check": "This missed its check. It rests on three loose measurements of Cu's activation energy, with a mark of 25% on average. The last probably includes the energy of solution, and our mean top over the element is 58% under it. We found no value that we could use for amorphous Ta–N, Ta–Si–N, Ti–Si–N, W–N or a carbide. In 32 scored cases in metallic glasses the same barrier was on average 53% off, and too low in all. So these single hops' barriers and rates shouldn't be taken for those of long-range diffusion. No solution energy was checked.", "known_errors": "Sites differ, so in nitrides and carbides a case's mean solution energy has a standard error of about 0.24 eV (34% of its typical size), and its mean barrier one of 0.23 eV (18%). In other hosts those are 0.16 eV (26%) and 0.18 eV (16%). A missed path leaves a barrier too high, and a missed site leaves a solution energy too high and usually its barrier too low. A settling of the glass that no run exposed counts as binding, and leaves a solution energy too low. The later rounds of the search lowered the first round's top by over 0.1 eV in 161 of 791 voids. In 5% of hops the motion across the top is chiefly the host's, so the barrier of the guest's own step may differ. In 15 cases, a search twice as hard from another seed moved 90 solution energies by a mean of 0.24 eV (31% of their mean size): 22 down and 14 up by over 0.1 eV, and at worst by 2.0. It moved 88 barriers by a mean of 0.29 eV (22% of their mean size): 22 down and 24 up by over 0.1 eV, and at worst by 2.5. It moved those 15 cases' mean barriers by a mean of 0.16 eV (12% of their mean size). Going from the one k-point to the mesh moved 1309 barriers of voids and vacancies by a mean of 0.05 eV (5% of their mean size), and a 3×3×3 mesh then moved 16 voids' barriers by a mean of 0.02 eV (1% of their mean size). VASP's r²SCAN, on the same structures, differed from 23 barriers by a mean of 0.005 eV (0.5% of their mean size). The test of a top's order left 13 voids' barriers unchanged, 12 of them in metallic glasses. Three more, in trial cells of nitrides, gave no comparison, as the repeat found a lower start. No larger cell was tried.", "the_host": {"cells": "3 periodic cells with no surface, chosen from four or five for a low energy and no strong Bragg peak, though so small a cell can be partly ordered or demixed. Learned potentials quenched them from the melt (NEP89, under 1 GPa, at about 600 K/ps; PET-MAD-S 1.6 at about 300 K/ps), with springs to keep hot anions from pairing. The learned PET-MAD-S 1.6 annealed each briefly and kept whichever of 430 or more local disturbances, swaps of unlike atoms among them, lowered it, and r²SCAN relaxed it to about zero stress. Such a glass can still settle further, and a deposited film can be more porous, less pure or crystalline.", "atoms_in_a_cell": {"Hf": 46, "N": 54, "Si": 12}, "in_r²SCAN_without_spin": {"density_g_cm3": 9.89, "one_cell's_rough_bulk_modulus_GPa": 170, "states_at_the_Fermi_level_per_eV_and_atom": 0.15, "mean_Bader_charges_e": {"Hf": 2.19, "N": -1.85, "Si": -0.09}}}, "over_the_voids": {"solution_energy_eV": {"count": 6, "mean": {"r²SCAN": 0.72, "PBEsol": 0.55, "RPBE": 0.84}, "r²SCAN's_range": [0.01, 1.17], "r²SCAN's_standard_error": 0.18, "methods'_agreement_beyond_0.05_eV": {"on_each_member's_sign": {"agree": 5, "disagree": 1}, "on_each_pair's_order": {"agree": 13, "disagree": 2}}}, "barrier_eV": {"count": 6, "mean": {"r²SCAN": 1.1, "PBEsol": 1.03, "RPBE": 0.93}, "r²SCAN's_range": [0.44, 2.07], "r²SCAN's_standard_error": 0.24, "methods'_agreement_beyond_0.05_eV": {"on_each_member's_sign": {"agree": 6, "disagree": 0}, "on_each_pair's_order": {"agree": 11, "disagree": 3, "too_close_to_tell": 1}}}, "top_over_the_element_eV": {"count": 6, "mean": {"r²SCAN": 1.81, "PBEsol": 1.58, "RPBE": 1.77}, "r²SCAN's_range": [1.61, 2.08], "r²SCAN's_standard_error": 0.06, "methods'_agreement_beyond_0.05_eV": {"on_each_member's_sign": {"agree": 6, "disagree": 0}, "on_each_pair's_order": {"agree": 6, "disagree": 5, "too_close_to_tell": 4}}}}, "voids": [{"cell": 1, "solution_energy_eV": {"r²SCAN": 1.17, "PBEsol": 1.0, "RPBE": 1.21}, "barrier_eV": {"r²SCAN": 0.44, "PBEsol": 0.45, "RPBE": 0.31}, "top_over_the_element_eV": {"r²SCAN": 1.61, "PBEsol": 1.45, "RPBE": 1.52}, "end_over_start_eV": {"r²SCAN": 0.07, "PBEsol": 0.08, "RPBE": -0.02}, "log10_of_the_hop's_rate_per_s": {"100 °C": {"r²SCAN": 7.0, "PBEsol": 6.8, "RPBE": 8.7, "spread": 1.9}, "400 °C": {"r²SCAN": 9.9, "PBEsol": 9.8, "RPBE": 10.8, "spread": 1.0}}, "in_r²SCAN": {"start's_distance_from_the_void_Å": 0.9, "at_the_start": {"neighbours": {"Hf": {"count": 4, "shortest_Å": 2.66, "mean_Å": 2.87}, "N": {"count": 1, "shortest_Å": 1.92, "mean_Å": 1.92}, "Si": {"count": 1, "shortest_Å": 2.6, "mean_Å": 2.6}}, "charge_e": -0.14, "volume_Å³": 20.6, "moment_μB": 0.0, "atoms_near": "N 1.72 0.66 0.54; Si 0.43 -2.46 0.73; Hf 0.63 0.76 2.47; Hf -1.76 -1.99 -1.04; Hf 2.29 0.81 -1.52; N -2.44 -0.09 -1.71; Hf -1.08 1.07 -2.73; Si 0.33 -1.23 -3.05; N 0.90 2.02 -2.48; N -1.01 -0.28 3.21; N 2.05 -1.16 -2.48; N -0.33 2.51 2.30; N -3.08 -1.37 0.64; N -1.57 2.72 -1.42"}, "host_atoms_displaced_over_1_Å_at_the_start": {"Si": 1}, "rise_in_the_cell's_pressure_on_insertion_GPa": 1.38, "estimated_change_at_a_relaxed_volume_eV": {"solution_energy": -0.06, "barrier": -0.03}, "at_the_top": {"neighbours": {"Hf": {"count": 5, "shortest_Å": 2.69, "mean_Å": 2.93}, "N": {"count": 1, "shortest_Å": 2.0, "mean_Å": 2.0}, "Si": {"count": 1, "shortest_Å": 2.45, "mean_Å": 2.45}}, "charge_e": -0.39, "volume_Å³": 21.9, "moment_μB": 0.0, "atoms_near": "N 1.00 1.73 0.02; Si 0.17 -2.32 0.77; Hf 0.07 1.80 1.99; Hf -2.23 -0.95 -1.50; Hf 1.20 -2.06 -1.73; Si 2.61 -1.15 0.91; Hf 1.57 1.69 -2.03; Hf -1.14 -1.08 2.70; N 1.50 -0.24 -3.04; N -1.73 1.02 2.76; Hf 2.97 1.55 0.75; N -0.73 -1.85 -2.82"}, "moving_most_across_the_top": "the guest", "at_the_end": {"neighbours": {"Hf": {"count": 4, "shortest_Å": 2.71, "mean_Å": 2.84}, "Si": {"count": 2, "shortest_Å": 2.43, "mean_Å": 2.52}}, "charge_e": -0.83, "volume_Å³": 23.3, "moment_μB": 0.0}, "jump_Å": 1.99, "neighbours_left_behind": 3, "other_atoms_that_moved_over_1_Å": ["Si 1.6"], "band": [[0.0, 0.0], [0.2, 0.06], [0.7, 0.12], [1.3, 0.42], [1.7, 0.26], [1.9, 0.22], [2.0, 0.02], [2.0, 0.04], [2.0, 0.01]], "other_bands'_tops_eV": ["2.36", "1.34 (unfinished)", "1.35 (unfinished)"], "moved_with_spin": false, "rise_in_the_cell's_pressure_from_start_to_top_GPa": 0.36}}, {"cell": 1, "took_the_site_of_a_host_atom": "Si", "solution_energy_eV": {"r²SCAN": 0.7, "PBEsol": 0.61, "RPBE": 0.69}, "barrier_eV": {"r²SCAN": 1.16, "PBEsol": 1.21, "RPBE": 1.04}, "top_over_the_element_eV": {"r²SCAN": 1.85, "PBEsol": 1.81, "RPBE": 1.72}, "end_over_start_eV": {"r²SCAN": 0.98, "PBEsol": 0.97, "RPBE": 0.9}, "log10_of_the_hop's_rate_per_s": {"100 °C": {"r²SCAN": -2.7, "PBEsol": -3.4, "RPBE": -1.1, "spread": 2.3}, "400 °C": {"r²SCAN": 4.5, "PBEsol": 4.1, "RPBE": 5.4, "spread": 1.3}}, "in_r²SCAN": {"start's_distance_from_the_void_Å": 2.0, "at_the_start": {"neighbours": {"Hf": {"count": 4, "shortest_Å": 2.79, "mean_Å": 2.93}, "Si": {"count": 2, "shortest_Å": 2.39, "mean_Å": 2.42}}, "charge_e": -0.79, "volume_Å³": 23.5, "moment_μB": 0.0, "atoms_near": "Si 2.07 0.90 -0.78; Si 0.24 -0.83 -2.30; Hf -2.17 1.65 -0.58; Hf 0.56 -2.63 1.19; Hf 2.03 0.31 2.13; Hf -0.59 1.70 2.46; Si 2.77 -1.32 0.00; N -1.48 -2.75 0.57; N -3.31 -0.03 -0.26; N 0.10 -0.04 3.32; N -2.42 1.77 1.58"}, "host_atoms_displaced_over_1_Å_at_the_start": {"N": 1, "Si": 2}, "rise_in_the_cell's_pressure_on_insertion_GPa": 1.66, "estimated_change_at_a_relaxed_volume_eV": {"solution_energy": -0.08, "barrier": -0.09}, "at_the_top": {"neighbours": {"Hf": {"count": 2, "shortest_Å": 2.55, "mean_Å": 2.83}, "Si": {"count": 3, "shortest_Å": 2.31, "mean_Å": 2.38}}, "charge_e": -0.87, "volume_Å³": 24.2, "moment_μB": 0.0, "atoms_near": "Si 0.97 -2.05 -0.42; Si -0.51 1.88 -1.37; Si 2.23 0.12 1.01; Hf -2.09 0.99 1.07; Hf 0.56 -0.22 -3.04; Si 2.66 0.98 -1.72; Hf -1.63 -2.19 -2.09; N -3.11 -0.76 1.45"}, "moving_most_across_the_top": "the guest", "at_the_end": {"neighbours": {"Hf": {"count": 3, "shortest_Å": 2.65, "mean_Å": 2.71}, "Si": {"count": 2, "shortest_Å": 2.37, "mean_Å": 2.39}}, "charge_e": -0.97, "volume_Å³": 22.8, "moment_μB": 0.0}, "jump_Å": 2.42, "neighbours_left_behind": 4, "other_atoms_that_moved_over_1_Å": ["Si 1.1"], "band": [[0.0, 0.0], [0.3, 0.16], [0.8, 0.59], [1.2, 0.89], [1.6, 1.08], [1.9, 1.18], [2.2, 1.07], [2.4, 1.01]], "other_bands'_tops_eV": ["1.26", "1.35", "1.84"], "proposed_paths_that_gave_no_band": 1, "moved_with_spin": false, "rise_in_the_cell's_pressure_from_start_to_top_GPa": 0.74}}, {"cell": 2, "solution_energy_eV": {"RPBE": 1.01}, "barrier_eV": {"PBEsol": 1.26, "RPBE": 0.81}, "top_over_the_element_eV": {"PBEsol": 1.72, "RPBE": 1.82}, "end_over_start_eV": {"PBEsol": 0.88, "RPBE": 0.43}, "log10_of_the_hop's_rate_per_s": {"100 °C": {"r²SCAN": 0.5, "PBEsol": -4.1, "RPBE": 1.9, "spread": 6.0}, "400 °C": {"r²SCAN": 6.3, "PBEsol": 3.7, "RPBE": 7.1, "spread": 3.4}}, "in_r²SCAN": {"start's_distance_from_the_void_Å": 0.6, "at_the_start": {"neighbours": {"Hf": {"count": 6, "shortest_Å": 2.72, "mean_Å": 3.01}, "N": {"count": 2, "shortest_Å": 1.98, "mean_Å": 2.03}}, "charge_e": 0.06, "volume_Å³": 20.5, "moment_μB": 0.0, "atoms_near": "N 1.44 1.21 -0.62; N 1.02 -0.74 1.65; Hf -2.65 0.54 0.26; Hf 2.66 0.19 0.76; N -1.91 1.46 -1.63; Hf 0.50 2.90 0.51; N -0.69 -2.73 1.24; Hf 1.35 -2.76 0.67; Hf 0.51 -1.49 -2.79; Hf -0.81 -1.16 2.88; N -3.01 -1.21 -0.61; N 0.66 -3.09 -1.23; N 1.56 2.05 2.20; Hf -1.42 -3.08 -0.78; N -2.71 0.03 2.30; N -0.44 0.19 -3.57"}, "host_atoms_displaced_over_1_Å_at_the_start": {}, "rise_in_the_cell's_pressure_on_insertion_GPa": 0.22, "estimated_change_at_a_relaxed_volume_eV": {"solution_energy": 0.0, "barrier": -0.1}, "at_the_top": {"neighbours": {"Hf": {"count": 4, "shortest_Å": 2.61, "mean_Å": 2.84}, "N": {"count": 1, "shortest_Å": 2.05, "mean_Å": 2.05}}, "charge_e": -0.62, "volume_Å³": 26.2, "moment_μB": 0.0, "atoms_near": "N -1.14 0.85 -1.49; Hf -2.40 -0.47 0.92; Hf 0.92 1.23 -2.19; N 2.52 0.76 -0.55; Hf 1.41 2.29 0.83; Hf -1.60 -0.74 -2.73; N -2.23 -2.40 0.43; N 1.98 -1.52 2.23; N 0.42 -0.46 -3.32; Hf 3.25 -0.37 0.95; Hf 1.26 -2.11 -2.39; N -1.87 -0.68 2.82; N 0.84 3.18 -1.13; N -0.79 -2.63 -2.14"}, "moving_most_across_the_top": "N, 2.1 Å from the guest", "at_the_end": {"neighbours": {"Hf": {"count": 5, "shortest_Å": 2.58, "mean_Å": 2.76}, "N": {"count": 1, "shortest_Å": 2.03, "mean_Å": 2.03}}, "charge_e": -0.8, "volume_Å³": 28.1, "moment_μB": 0.0}, "jump_Å": 1.95, "neighbours_left_behind": 6, "other_atoms_that_moved_over_1_Å": [], "band": [[0.0, 0.0], [0.2, 0.13], [0.6, 0.32], [0.8, 0.66], [0.9, 0.68], [1.1, 0.91], [1.5, 0.71], [1.9, 0.46]], "other_bands'_tops_eV": ["1.04 (unfinished)", "1.36 (unfinished)", "1.52 (unfinished)", "2.52 (unfinished)"], "moved_with_spin": false, "rise_in_the_cell's_pressure_from_start_to_top_GPa": 1.66}}, {"cell": 2, "solution_energy_eV": {"r²SCAN": 1.11, "PBEsol": 1.06, "RPBE": 1.24}, "barrier_eV": {"r²SCAN": 0.6, "PBEsol": 0.31, "RPBE": 0.48}, "top_over_the_element_eV": {"r²SCAN": 1.72, "PBEsol": 1.37, "RPBE": 1.72}, "end_over_start_eV": {"r²SCAN": -0.1, "PBEsol": -0.2, "RPBE": -0.07}, "log10_of_the_hop's_rate_per_s": {"100 °C": {"r²SCAN": 4.7, "PBEsol": 8.7, "RPBE": 6.4, "spread": 4.0}, "400 °C": {"r²SCAN": 8.6, "PBEsol": 10.8, "RPBE": 9.6, "spread": 2.2}}, "in_r²SCAN": {"start's_distance_from_the_void_Å": 2.3, "at_the_start": {"neighbours": {"Hf": {"count": 5, "shortest_Å": 2.57, "mean_Å": 2.78}, "N": {"count": 1, "shortest_Å": 2.15, "mean_Å": 2.15}}, "charge_e": -0.76, "volume_Å³": 24.4, "moment_μB": 0.0}, "host_atoms_displaced_over_1_Å_at_the_start": {}, "rise_in_the_cell's_pressure_on_insertion_GPa": 1.59, "estimated_change_at_a_relaxed_volume_eV": {"solution_energy": -0.08, "barrier": 0.02}, "at_the_top": {"neighbours": {"Hf": {"count": 7, "shortest_Å": 2.65, "mean_Å": 2.97}, "N": {"count": 1, "shortest_Å": 2.18, "mean_Å": 2.18}}, "charge_e": -0.91, "volume_Å³": 24.5, "moment_μB": 0.0, "cell's_moment_μB": 0.0, "atoms_near": "N 1.61 0.77 1.26; Hf 2.60 -0.33 -0.37; Hf -0.40 1.84 1.96; Hf -0.90 -2.68 -0.57; N -2.42 -1.28 -1.08; Hf -2.93 0.29 0.25; Hf -0.77 2.67 -1.07; N -2.08 2.17 0.57; N 0.07 -1.92 -2.42; N -0.47 0.00 3.11; Hf -1.50 -0.56 -2.83; N -0.54 1.40 -2.99; Hf 1.55 -0.64 2.91; N 2.32 0.54 -2.45; N -0.67 -3.22 1.43"}, "moving_most_across_the_top": "N, 3.3 Å from the guest", "at_the_end": {"neighbours": {"Hf": {"count": 6, "shortest_Å": 2.7, "mean_Å": 2.88}, "Si": {"count": 1, "shortest_Å": 2.36, "mean_Å": 2.36}}, "charge_e": -1.44, "volume_Å³": 25.2, "moment_μB": 0.0}, "jump_Å": 2.12, "neighbours_left_behind": 4, "other_atoms_that_moved_over_1_Å": ["N 1.4"], "band": [[0.0, 0.0], [0.4, 0.14], [0.8, 0.22], [1.3, 0.36], [1.5, 0.4], [1.6, 0.57], [1.8, 0.4], [1.9, 0.52], [2.0, 0.2], [2.1, 0.1], [2.1, 0.04]], "other_bands'_tops_eV": ["0.74 (unfinished)", "1.07 (unfinished)", "1.10 (unfinished)", "1.33 (unfinished)", "1.32 (unfinished)"], "moved_with_spin": false, "rise_in_the_cell's_pressure_from_start_to_top_GPa": -0.29}}, {"cell": 3, "solution_energy_eV": {"r²SCAN": 0.45, "PBEsol": 0.23, "RPBE": 0.58}, "barrier_eV": {"r²SCAN": 1.4, "PBEsol": 1.19, "RPBE": 1.22}, "top_over_the_element_eV": {"r²SCAN": 1.84, "PBEsol": 1.41, "RPBE": 1.8}, "end_over_start_eV": {"r²SCAN": 0.72, "PBEsol": 0.49, "RPBE": 0.49}, "log10_of_the_hop's_rate_per_s": {"100 °C": {"r²SCAN": -6.0, "PBEsol": -3.1, "RPBE": -3.6, "spread": 2.9}, "400 °C": {"r²SCAN": 2.7, "PBEsol": 4.3, "RPBE": 4.0, "spread": 1.6}}, "host_settled_by_eV": {"r²SCAN": 0.12}, "in_r²SCAN": {"start's_distance_from_the_void_Å": 0.4, "at_the_start": {"neighbours": {"Hf": {"count": 7, "shortest_Å": 2.68, "mean_Å": 2.99}, "N": {"count": 1, "shortest_Å": 2.16, "mean_Å": 2.16}}, "charge_e": -0.79, "volume_Å³": 23.0, "moment_μB": 0.0, "atoms_near": "N -2.01 -0.23 0.75; Hf 1.06 2.46 0.11; Hf -1.72 -2.06 -0.19; Hf -1.06 0.00 2.62; N 1.81 -0.87 -2.04; Si 2.74 0.34 -1.06; Hf -0.33 -1.14 -2.75; N -0.08 -2.82 -1.41; Hf 1.96 -2.44 -0.65; Hf -2.96 0.95 -0.74; N -2.39 -0.73 -2.14; N 2.14 -2.11 1.35; Hf 2.84 -0.05 1.77; N -0.57 1.03 -3.29; N -0.31 1.95 2.89"}, "host_atoms_displaced_over_1_Å_at_the_start": {}, "rise_in_the_cell's_pressure_on_insertion_GPa": 0.7, "estimated_change_at_a_relaxed_volume_eV": {"solution_energy": -0.01, "barrier": -0.01}, "at_the_top": {"neighbours": {"Hf": {"count": 4, "shortest_Å": 2.53, "mean_Å": 2.87}, "N": {"count": 1, "shortest_Å": 1.9, "mean_Å": 1.9}, "Si": {"count": 1, "shortest_Å": 2.49, "mean_Å": 2.49}}, "charge_e": -0.27, "volume_Å³": 21.4, "moment_μB": 0.0, "atoms_near": "N 0.53 -1.08 -1.47; Si 2.35 -0.09 -0.81; Hf -0.08 2.39 0.85; Hf 1.09 -2.62 -0.03; Hf 1.93 -0.15 2.28; Hf -1.48 -1.48 -2.32; Si -1.18 2.30 -1.83; N -1.14 -2.90 -0.68; N 1.11 -2.26 1.96; N -2.93 -0.51 1.26; N -1.68 0.82 -2.69; N 1.63 2.03 2.13; N -1.10 1.65 2.80"}, "moving_most_across_the_top": "the guest", "at_the_end": {"neighbours": {"Hf": {"count": 5, "shortest_Å": 2.88, "mean_Å": 2.97}, "N": {"count": 1, "shortest_Å": 1.94, "mean_Å": 1.94}, "Si": {"count": 1, "shortest_Å": 2.52, "mean_Å": 2.52}}, "charge_e": -0.41, "volume_Å³": 23.3, "moment_μB": 0.0}, "jump_Å": 2.87, "neighbours_left_behind": 5, "other_atoms_that_moved_over_1_Å": ["Si 2.4"], "band": [[0.0, 0.0], [0.1, 0.08], [0.4, 0.36], [0.8, 0.93], [1.3, 1.35], [1.6, 1.13], [2.0, 1.03], [2.2, 1.1], [2.5, 0.85], [2.9, 0.65]], "other_bands'_tops_eV": ["2.81 (unfinished)", "3.76 (unfinished)", "5.14 (unfinished)"], "moved_with_spin": false, "rise_in_the_cell's_pressure_from_start_to_top_GPa": 0.35}}, {"cell": 3, "solution_energy_eV": {"r²SCAN": 0.01, "PBEsol": -0.07, "RPBE": 0.3}, "barrier_eV": {"r²SCAN": 2.07, "PBEsol": 1.79, "RPBE": 1.73}, "top_over_the_element_eV": {"r²SCAN": 2.08, "PBEsol": 1.73, "RPBE": 2.03}, "end_over_start_eV": {"r²SCAN": 0.84, "PBEsol": 0.75, "RPBE": 0.62}, "log10_of_the_hop's_rate_per_s": {"100 °C": {"r²SCAN": -15.1, "PBEsol": -11.3, "RPBE": -10.5, "spread": 4.6}, "400 °C": {"r²SCAN": -2.4, "PBEsol": -0.3, "RPBE": 0.2, "spread": 2.6}}, "in_r²SCAN": {"start's_distance_from_the_void_Å": 1.6, "at_the_start": {"neighbours": {"Hf": {"count": 5, "shortest_Å": 2.64, "mean_Å": 2.91}, "Si": {"count": 1, "shortest_Å": 2.33, "mean_Å": 2.33}}, "charge_e": -1.11, "volume_Å³": 24.5, "moment_μB": 0.0, "atoms_near": "Si 1.62 1.55 -0.63; Hf -0.43 -0.38 2.58; Hf -1.07 1.68 -1.86; Si -2.69 0.38 0.82; Hf 1.56 -0.72 -2.29; Hf -1.04 2.55 1.31; N -2.57 1.85 -0.23; Hf -0.01 -3.24 0.23; N 1.70 -2.54 -1.14; N 0.02 0.54 -3.29; N -0.63 -2.44 2.26; N 3.33 -0.61 0.57; N 1.67 -0.58 3.01; N -1.98 -2.91 -0.33"}, "host_atoms_displaced_over_1_Å_at_the_start": {"N": 6}, "rise_in_the_cell's_pressure_on_insertion_GPa": 0.75, "estimated_change_at_a_relaxed_volume_eV": {"solution_energy": -0.01, "barrier": -0.07}, "at_the_top": {"neighbours": {"Hf": {"count": 3, "shortest_Å": 2.6, "mean_Å": 2.65}, "Si": {"count": 2, "shortest_Å": 2.21, "mean_Å": 2.48}}, "charge_e": -1.23, "volume_Å³": 25.5, "moment_μB": 0.0, "cell's_moment_μB": 0.3, "atoms_near": "Si 1.96 -0.54 -0.86; Hf -0.31 -0.90 2.41; Hf -1.09 2.09 1.19; Hf -1.20 1.15 -2.15; Si -2.66 -0.15 0.65; N -2.58 1.31 -0.37; N 0.47 0.28 -3.20; N 1.81 -2.45 -1.35; N 3.23 -1.02 0.30; N 1.75 -1.16 2.74; N -0.70 3.18 -1.39; N 0.70 3.20 1.43"}, "moving_most_across_the_top": "the guest", "at_the_end": {"neighbours": {"Hf": {"count": 7, "shortest_Å": 2.49, "mean_Å": 2.96}, "Si": {"count": 1, "shortest_Å": 2.28, "mean_Å": 2.28}}, "charge_e": -1.48, "volume_Å³": 23.4, "moment_μB": 0.0}, "jump_Å": 2.36, "neighbours_left_behind": 2, "other_atoms_that_moved_over_1_Å": ["Si 2.1"], "band": [[0.0, 0.0], [0.2, 0.04], [0.2, 0.29], [0.2, 0.52], [0.3, 1.2], [0.6, 2.11], [1.3, 1.89], [1.9, 1.84], [2.0, 1.44], [2.2, 1.08], [2.4, 0.9]], "other_bands'_tops_eV": ["2.22", "2.73 (unfinished)", "2.81 (unfinished)"], "moved_with_spin": false, "rise_in_the_cell's_pressure_from_start_to_top_GPa": 0.97}}], "run_times": ["a search for paths on the learned potential PET-MAD-S 1.6 (113 atoms): 2,134 s on 16 vCPUs (Intel Xeon).", "r²SCAN relaxations and elastic bands in our DFT code, for a guest in a void, 17 runs (113 atoms): 28 to 103 s each on one H100.", "searches for saddles and their ends with a learned potential, and not DFT, 8 runs (113 atoms): 16 to 191 s each on one shared H100.", "searches for lower electronic states, and single points in r²SCAN, PBEsol and RPBE, in our DFT code, 10 runs (112 to 113 atoms): 42 to 191 s each on one H100.", "a search for paths on the learned potential PET-MAD-S 1.6, 2 runs (113 atoms): 2,088 to 2,714 s each on 4 vCPUs (AMD EPYC, AMD EPYC 9755).", "r²SCAN relaxation of an element's crystal in our DFT code (2 atoms): 7 s on 8 vCPUs (AMD EPYC).", "PBEsol relaxation of an element's crystal in our DFT code (2 atoms): 6 s on 8 vCPUs (AMD EPYC).", "RPBE relaxation of an element's crystal in our DFT code (2 atoms): 7 s on 8 vCPUs (AMD EPYC)."]}